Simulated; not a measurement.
{"material": "amorphous SiO₂/largely crystalline HfO₂ with an oxide layer of 50% Ca and 50% Sr", "family": "dipole layers between amorphous silica and largely crystalline hafnia", "design": {"dopant": "Sr", "codopant": "Ca", "share": 50}, "added_cations_1e14_per_cm2": {"Ca": 3.63, "Sr": 3.63}, "method": "Learned potentials made this structure. NEP89 quenched the two films, and PET-MAD relaxed them, and then, with every mass set to 25 u, melted the middle of the stack at 5000 K, held it at 3200 K for 4.5 ps, cooled it to 1400 K in 9 ps and then to 100 K, and relaxed it. r²SCAN at 500 eV (PAW, Γ point, dipole correction) then relaxed it for up to 12 steps, towards 0.12 eV/Å. Atoms tagged 0 stayed where the potentials put them, and those tagged 2 moved as one body. The undoped stacks' and crystalline oxides' values were calculated beforehand in the DFT code, with the same PAW files. A threshold shift is the vacuum step of a blank, which is the same stack with a layer of HfO₂, less this stack's.", "check_against_measurements": "This method missed its check: for six elements, differences between mean shifts were 0.32 V off, where 0.25 was allowed and predicting no change gives 0.44. That supports a large change's direction, and not its size. The other quantities are unchecked. No measured shift was compared for Ca. Measured with Sr alone, in other stacks: the most negative of five caps of unknown dose (Kirsch et al., Applied Physics Letters, 2008), whose shifts were 0.25 to 0.6 V in size (Sivasubramani et al., VLSI Symposium 2007).", "limits": "There is no silicon channel, gate metal or fixed charge, and the layer was put at the interface by hand. The potentials have no explicit long-range electrostatics. PET-MAD's energies favour large dipoles more than r²SCAN's do, so it probably exaggerates differences between layers. The slab's free faces can set its gap. The melt's height is fixed by an assumed volume for each oxide, which the added thickness mostly repeats.", "note": "This is one small glass. Its step scatters from glass to glass by 0.6 to 1.2 V, depending on the layer, so only the mean of many is a prediction. A state's shares are as the DFT code divides it among the atoms, and another division would give other shares.", "zero_of_the_shifts": "The blank only adds HfO₂ to HfO₂, which should shift nothing, yet its vacuum step lies 0.26 ± 0.05 V from that of the stack with no layer, for an unknown cause. So the zero of these shifts is unsure by about that much, and those from the blank were mostly more negative than the measured ones.", "threshold_shift_of_all_cells_V": {"mean": -1.178, "standard_error": 0.075, "cells": 127, "mean_from_the_stack_with_no_layer": -0.917}, "r2SCAN": {"vacuum_step_hafnia_less_silica_eV": -1.475, "slab_gap_eV": 3.714, "highest_filled_state_shares": {"Si": 0.04, "O": 0.94, "Hf": 0.0, "Ca": 0.02, "Sr": 0.0}, "lowest_empty_state_shares": {"Si": 0.0, "O": 0.42, "Hf": 0.57, "Ca": 0.0, "Sr": 0.0}, "threshold_shift_V": -0.32, "largest_force_left_eV_per_angstrom": 0.059, "dopants": {"Ca": {"effective_coordination_number": 4.97, "oxygen_bond_angstrom": 2.364, "share_of_its_oxygens_on_Si": 0.94, "share_of_its_oxygens_on_Hf": 0.22}, "Sr": {"effective_coordination_number": 5.83, "oxygen_bond_angstrom": 2.522, "share_of_its_oxygens_on_Si": 0.35, "share_of_its_oxygens_on_Hf": 0.83}}, "Si_O_Si_bridges": 39, "oxygens_on_one_Si": 18, "O_O_bonds": 0}, "structure_from_the_learned_potentials": {"cell_angstrom": [10.5, 10.5, 29.0], "elements": "Si O O Si O O Si O O O O O O O O O O O Si Si O Si O O O O Si Si O O Si O O Si Si O Si O Si Si O O O O Si Si O O O O O O O Si Si O O O Si Si Si O O Si O O O Si O O O Si O O O O Hf O O O O Hf O O O O Hf O O O O O O Hf O Hf O O Hf O O O O Hf Hf Hf Hf Hf O Hf Hf Hf Hf O Hf Hf Hf O Hf O O O O Hf O Hf O O O O O O O O O O Hf O O Hf O Hf O O O O O O Ca O Ca Sr Ca O Sr O Sr Sr Ca O", "tags": "0010011010001101100100001001101110110010011110000110110111001001011101011112112111121122221212222122122211212111212211221112211122121222112221121111111111111111", "positions_angstrom": [[9.808, 4.388, 6.164], [6.827, 3.411, 7.958], [9.776, 6.878, 12.168], [0.954, 9.727, 6.611], [6.502, 7.398, 5.615], [4.88, 6.904, 10.063], [3.027, 4.501, 9.304], [2.878, 5.903, 8.52], [8.437, 7.561, 9.952], [0.759, 0.532, 5.626], [5.803, 4.938, 6.167], [9.678, 7.114, 7.619], [5.648, 5.824, 12.44], [5.11, 9.826, 10.63], [9.866, 4.404, 7.779], [2.776, 8.211, 9.282], [0.494, 1.826, 11.68], [4.779, 7.23, 7.452], [6.358, 0.833, 6.599], [9.594, 1.852, 10.916], [8.28, 4.0, 5.77], [10.03, 7.358, 6.056], [0.396, 3.266, 5.671], [7.738, 0.859, 7.498], [6.135, 4.649, 10.239], [0.888, 8.255, 5.93], [6.811, 3.658, 6.361], [9.334, 8.161, 11.192], [6.452, 9.598, 16.409], [4.859, 0.7, 7.316], [0.02, 4.222, 9.254], [1.852, 7.061, 11.548], [9.772, 7.173, 18.433], [3.263, 0.778, 7.75], [5.846, 3.341, 9.257], [3.551, 4.783, 10.888], [3.914, 7.117, 8.796], [10.159, 9.804, 7.633], [9.68, 7.706, 16.878], [6.037, 6.415, 6.811], [4.265, 3.652, 8.777], [0.977, 4.853, 12.746], [6.142, 2.125, 10.208], [1.613, 3.698, 9.319], [5.045, 5.613, 11.006], [0.844, 1.93, 6.476], [7.196, 6.24, 7.969], [6.655, 10.052, 5.618], [10.175, 5.834, 5.489], [3.826, 1.288, 11.926], [0.166, 5.556, 10.172], [2.39, 1.992, 7.039], [0.222, 8.719, 10.503], [3.757, 0.097, 10.746], [7.415, 8.677, 6.013], [8.306, 8.97, 12.092], [9.526, 3.237, 10.039], [3.222, 0.864, 9.374], [9.21, 0.554, 8.145], [8.287, 7.394, 8.388], [5.056, 4.872, 16.373], [6.299, 2.237, 5.755], [8.869, 8.301, 5.368], [1.842, 8.423, 10.624], [10.222, 1.77, 7.676], [8.438, 1.918, 12.049], [5.937, 5.986, 15.559], [4.344, 1.334, 13.512], [7.6, 8.695, 7.655], [9.115, 0.656, 9.792], [2.43, 9.941, 7.279], [0.599, 6.007, 11.695], [4.654, 5.458, 17.866], [2.799, 5.208, 19.994], [3.076, 2.057, 14.255], [6.239, 8.99, 23.62], [7.755, 1.886, 19.602], [0.712, 7.815, 16.324], [2.741, 8.993, 23.622], [6.25, 5.279, 20.0], [7.888, 1.087, 17.86], [10.223, 3.506, 17.406], [8.053, 4.764, 13.867], [4.486, 6.588, 21.618], [2.059, 7.841, 18.982], [2.502, 9.702, 11.327], [4.484, 2.59, 23.194], [9.737, 6.551, 23.579], [0.987, 9.312, 21.809], [2.737, 3.738, 23.632], [9.661, 2.716, 19.324], [6.235, 1.297, 23.565], [4.705, 1.26, 16.887], [2.738, 10.427, 22.089], [0.98, 1.342, 21.609], [6.239, 10.428, 22.092], [4.483, 1.337, 21.609], [0.926, 5.074, 17.738], [9.739, 10.432, 22.095], [9.739, 8.995, 23.627], [9.79, 5.355, 20.108], [4.488, 9.31, 21.803], [7.988, 1.341, 21.613], [4.489, 7.844, 23.199], [0.687, 1.28, 19.566], [2.087, 8.923, 17.305], [0.985, 2.59, 23.199], [4.505, 9.842, 16.074], [6.232, 3.738, 23.622], [1.007, 6.198, 19.378], [8.063, 6.118, 19.352], [7.77, 4.968, 15.85], [7.99, 7.844, 23.2], [6.372, 0.1, 19.792], [6.236, 5.178, 22.098], [2.736, 5.179, 22.105], [4.508, 4.182, 19.384], [8.435, 4.838, 17.856], [0.988, 7.846, 23.204], [9.736, 1.299, 23.57], [6.221, 3.744, 16.524], [2.589, 0.414, 19.848], [4.189, 9.594, 18.196], [9.738, 5.181, 22.106], [7.991, 6.59, 21.617], [2.684, 2.318, 16.325], [1.005, 1.897, 17.696], [5.889, 2.629, 19.472], [7.988, 4.064, 21.812], [7.992, 9.313, 21.807], [3.432, 2.742, 18.49], [2.738, 6.551, 23.575], [9.706, 0.086, 19.938], [2.733, 1.296, 23.56], [0.987, 4.065, 21.817], [6.241, 6.548, 23.57], [7.488, 9.591, 18.054], [7.071, 7.784, 18.836], [4.483, 4.061, 21.807], [7.986, 2.592, 23.199], [9.735, 3.741, 23.631], [4.445, 0.959, 18.994], [3.416, 8.08, 16.192], [0.984, 6.592, 21.621], [3.676, 4.215, 15.848], [8.815, 6.773, 15.864], [1.069, 3.4, 15.692], [2.455, 0.17, 16.36], [2.298, 2.988, 12.032], [8.896, 3.194, 15.915], [7.013, 0.205, 11.102], [1.883, 5.766, 15.403], [6.826, 3.545, 12.236], [9.147, 9.219, 17.043], [9.985, 3.134, 13.761], [5.714, 2.171, 13.563], [4.602, 7.53, 19.355], [6.89, 1.628, 15.701], [7.383, 6.937, 13.381], [4.648, 10.379, 14.162]]}, "structure_after_r2SCAN": {"cell_angstrom": [10.5, 10.5, 29.0], "elements": "Si O O Si O O Si O O O O O O O O O O O Si Si O Si O O O O Si Si O O Si O O Si Si O Si O Si Si O O O O Si Si O O O O O O O Si Si O O O Si Si Si O O Si O O O Si O O O Si O O O O Hf O O O O Hf O O O O Hf O O O O O O Hf O Hf O O Hf O O O O Hf Hf Hf Hf Hf O Hf Hf Hf Hf O Hf Hf Hf O Hf O O O O Hf O Hf O O O O O O O O O O Hf O O Hf O Hf O O O O O O Ca O Ca Sr Ca O Sr O Sr Sr Ca O", "tags": "0010011010001101100100001001101110110010011110000110110111001001011101011112112111121122221212222122122211212111212211221112211122121222112221121111111111111111", "positions_angstrom": [[9.808, 4.388, 6.164], [6.827, 3.411, 7.958], [9.79, 6.888, 12.153], [0.954, 9.727, 6.611], [6.502, 7.398, 5.615], [4.864, 6.901, 10.067], [3.028, 4.503, 9.304], [2.878, 5.903, 8.52], [8.443, 7.568, 9.951], [0.759, 0.532, 5.626], [5.803, 4.938, 6.167], [9.678, 7.114, 7.619], [5.654, 5.812, 12.432], [5.112, 9.78, 10.479], [9.866, 4.404, 7.779], [2.764, 8.211, 9.254], [0.504, 1.749, 11.604], [4.779, 7.23, 7.452], [6.358, 0.833, 6.599], [9.59, 1.796, 10.879], [8.28, 4.0, 5.77], [10.03, 7.358, 6.056], [0.396, 3.266, 5.671], [7.738, 0.859, 7.498], [6.13, 4.657, 10.215], [0.888, 8.255, 5.93], [6.811, 3.658, 6.361], [9.342, 8.175, 11.187], [6.425, 9.405, 16.182], [4.859, 0.7, 7.316], [0.009, 4.202, 9.25], [1.853, 7.031, 11.498], [9.708, 7.014, 18.182], [3.263, 0.778, 7.75], [5.842, 3.347, 9.246], [3.555, 4.776, 10.883], [3.914, 7.117, 8.796], [10.159, 9.804, 7.633], [9.628, 7.559, 16.63], [6.037, 6.415, 6.811], [4.265, 3.652, 8.777], [0.979, 4.82, 12.676], [6.148, 2.126, 10.186], [1.609, 3.702, 9.326], [5.044, 5.609, 11.005], [0.844, 1.93, 6.476], [7.196, 6.24, 7.969], [6.655, 10.052, 5.618], [10.175, 5.834, 5.489], [3.874, 1.268, 11.793], [0.117, 5.547, 10.151], [2.39, 1.992, 7.039], [0.231, 8.729, 10.5], [3.767, 0.048, 10.671], [7.415, 8.677, 6.013], [8.316, 8.993, 12.079], [9.524, 3.2, 10.028], [3.182, 0.859, 9.357], [9.21, 0.554, 8.145], [8.287, 7.394, 8.388], [5.015, 4.695, 16.127], [6.299, 2.237, 5.755], [8.869, 8.301, 5.368], [1.845, 8.409, 10.604], [10.222, 1.77, 7.676], [8.432, 1.84, 12.006], [5.92, 5.83, 15.373], [4.363, 1.278, 13.371], [7.6, 8.695, 7.655], [9.104, 0.611, 9.777], [2.43, 9.941, 7.279], [0.588, 5.998, 11.657], [4.576, 5.273, 17.612], [2.72, 5.03, 19.734], [3.046, 1.915, 14.084], [6.161, 8.797, 23.352], [7.671, 1.737, 19.357], [0.652, 7.641, 16.054], [2.663, 8.8, 23.354], [6.184, 5.103, 19.731], [7.823, 0.93, 17.629], [10.186, 3.331, 17.198], [8.098, 4.674, 13.701], [4.407, 6.394, 21.35], [2.009, 7.667, 18.686], [2.543, 9.66, 11.323], [4.406, 2.397, 22.926], [9.659, 6.358, 23.311], [0.909, 9.119, 21.541], [2.659, 3.545, 23.363], [9.611, 2.516, 19.105], [6.157, 1.104, 23.297], [4.68, 1.076, 16.661], [2.66, 10.234, 21.82], [0.902, 1.149, 21.341], [6.161, 10.235, 21.824], [4.405, 1.144, 21.34], [0.871, 4.912, 17.512], [9.66, 10.239, 21.827], [9.661, 8.802, 23.358], [9.725, 5.182, 19.846], [4.41, 9.117, 21.535], [7.91, 1.148, 21.344], [4.411, 7.651, 22.93], [0.602, 1.058, 19.304], [2.041, 8.755, 17.013], [0.907, 2.397, 22.931], [4.487, 9.675, 15.831], [6.154, 3.545, 23.353], [0.942, 6.05, 19.125], [8.001, 5.963, 19.113], [7.726, 4.787, 15.665], [7.912, 7.651, 22.931], [6.308, -0.073, 19.541], [6.158, 4.985, 21.83], [2.658, 4.986, 21.836], [4.433, 4.008, 19.126], [8.38, 4.658, 17.643], [0.91, 7.653, 22.936], [9.657, 1.106, 23.301], [6.169, 3.558, 16.292], [2.525, 0.23, 19.589], [4.133, 9.413, 17.937], [9.659, 4.988, 21.837], [7.913, 6.397, 21.348], [2.638, 2.144, 16.134], [0.943, 1.702, 17.456], [5.808, 2.458, 19.234], [7.91, 3.871, 21.544], [7.913, 9.12, 21.538], [3.368, 2.561, 18.229], [2.66, 6.358, 23.307], [9.621, -0.138, 19.664], [2.655, 1.103, 23.292], [0.908, 3.872, 21.549], [6.162, 6.355, 23.301], [7.464, 9.426, 17.824], [7.015, 7.632, 18.606], [4.405, 3.868, 21.538], [7.908, 2.399, 22.93], [9.657, 3.548, 23.363], [4.388, 0.768, 18.749], [3.368, 7.924, 15.899], [0.905, 6.4, 21.353], [3.647, 4.052, 15.577], [8.716, 6.645, 15.646], [1.039, 3.255, 15.508], [2.425, 0.011, 16.113], [2.304, 2.925, 11.935], [8.851, 3.01, 15.723], [6.988, 0.17, 11.039], [1.872, 5.622, 15.164], [6.844, 3.513, 12.148], [9.115, 9.079, 16.795], [9.992, 3.027, 13.628], [5.693, 2.163, 13.454], [4.548, 7.349, 19.086], [6.908, 1.426, 15.45], [7.429, 6.897, 13.382], [4.726, 10.306, 13.949]]}, "run_times": ["melt and quench of 2 cells with the learned potential PET-MAD, 64 runs (160 atoms): 1,929 to 5,325 s each on 4 vCPUs (AMD EPYC, Intel Xeon).", "r²SCAN relaxation, 127 runs (160 atoms): 106 to 887 s each on 16 vCPUs (AMD EPYC, Intel Xeon).", "HSE06 single point, 4 runs (160 atoms): 398 to 723 s each on 16 vCPUs (AMD EPYC, Intel Xeon)."]}